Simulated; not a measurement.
{"title": "Ca in place of In, by its depth in InN(10-10)", "sort": "surface segregation", "process": "epitaxy on InN from the vapour, or its doping, pretreatment or contamination", "equation": "Ca (deep) + In (shallow) → Ca (shallow) + In (deep)", "surface": "InN(10-10): the unreconstructed m-plane. It is clean.", "series": [{"series": "surface segregation, as the dopant changes (its sublattice: cation sites; crystal: InN; face: (10-10); cover: none)", "what_changes": "the dopant", "here": "Ca"}, {"series": "surface segregation, as the crystal changes (dopant: Ca; its sublattice: cation sites; face: (10-10); cover: none)", "what_changes": "the crystal", "here": "InN"}, {"series": "surface segregation, as the face changes (dopant: Ca; its sublattice: cation sites; crystal: InN; cover: none)", "what_changes": "the face", "here": "(10-10)"}], "method": {"slab": "The slab has 10 atomic layers, and was built at the bulk's r²SCAN+rVV10 lattice constants. Its lowest two layers are held, as is the underside's ending of H. The top's reconstruction and cover were chosen, and weren't tested against others. The dopant was relaxed from the lattice's sites. No other form, such as an interstitial, was searched for. For this record DFT relaxed all but the 48 held atoms of the slab's 176 (CaIn₇₉N₈₀H₁₆), in a periodic cell of 14.15 by 11.41 Å at 90° (1.61 nm²) that is 27.5 Å high.", "dft": "Plane-wave PAW DFT in our DFT code, with a cutoff of 510 eV (around which the plane waves fade out), a 2×2 mesh of k-points shifted from Γ by 0.5 and 0.5 of a step, Gaussian smearing of 0.02 eV and a dipole correction. Structures were converged on r²SCAN+rVV10's own forces, to 0.03 eV/Å unless a doubt says otherwise, by our optimiser, in which a learned potential only chooses the next point. Each energy is then a single point with a search for lower electronic states, magnetic ones included. The values in HSE06-D3(BJ), rev-vdW-DF2 and RPBE are such single points on r²SCAN+rVV10's structures, and not those methods' own minima or saddles. RPBE has no dispersion term, so can put a state that dispersion binds, as it does a large adsorbed molecule, far too high.", "search": "Each slab was relaxed by DFT from the built lattice, with no search for rebuilt forms, so a lower form may exist."}, "known_errors": ["This sort of step missed our check against measurements. Against 6 measured segregation enthalpies on Si(001) and Ge(001), r²SCAN+rVV10 was off by 0.29 eV on average (53% of their mean size), and too low in 4. On the same structures the error was 0.30 eV (53%) in HSE06-D3(BJ), 0.26 eV (47%) in rev-vdW-DF2, 0.28 eV (51%) in RPBE. Of 9 differences over 0.3 eV between those cases, r²SCAN+rVV10 had the right sign in 8, and was off by 0.39 eV (72%) on average. The references are all one laboratory's, from growth that may not have reached equilibrium, and no compound was checked.", "On our structures, mostly of non-metals, VASP's single points repeated 133 of r²SCAN+rVV10's barriers to 0.008 eV on average (1% of their mean size), and 159 reaction energies to 0.012 eV (1%). A finer k-mesh moved such values by under 0.01 eV on average (under 1%), and by 0.17 eV at most.", "Segregation energies can depend more on the k-mesh than that average, where the dopant gives a carrier. A dopant can also give its carrier to the surface's own states, and its energy then needn't have levelled off by the deep reference's layer.", "Energies are electronic ones, extrapolated to no smearing, with no zero-point, thermal or entropy terms and no spin–orbit coupling. They hold for this slab and coverage, and the slab's size wasn't varied for this case."], "doubts": ["Some of these results are doubtful; see the notes after them."], "values": [{"quantity": "segregation energy to the top atomic layer", "definition": "The neutral slab's energy with the Ca atom there, less that with it in the sixth atomic layer, so it's negative where the shallower site is favoured. There is one Ca atom to 161 Å² of the face, so neither state is the dilute bulk's. A state whose carrier was spread out was also relaxed from the structure and moments of one in which it's trapped.", "eV": {"r²SCAN+rVV10": -1.66, "HSE06-D3(BJ)": -1.99, "rev-vdW-DF2": -1.24, "RPBE": -1.25}, "agreement": "The slab's 3 methods with dispersion agree on the sign, and span 0.75 eV, or 45% of r²SCAN+rVV10's value. RPBE, without dispersion, has the same sign as r²SCAN+rVV10."}, {"quantity": "segregation energy to the second atomic layer", "definition": "As for the value before, at this site.", "eV": {"r²SCAN+rVV10": -0.18, "HSE06-D3(BJ)": -0.51, "rev-vdW-DF2": -0.03, "RPBE": -0.04}, "agreement": "The slab's 3 methods with dispersion agree on the sign, and span 0.48 eV, or 267% of r²SCAN+rVV10's value. RPBE, without dispersion, has the same sign as r²SCAN+rVV10."}, {"quantity": "segregation energy to the third atomic layer", "definition": "As for the value before, at this site.", "eV": {"r²SCAN+rVV10": -0.34, "HSE06-D3(BJ)": -0.71, "rev-vdW-DF2": -0.17, "RPBE": -0.19}, "agreement": "The slab's 3 methods with dispersion agree on the sign, and span 0.54 eV, or 159% of r²SCAN+rVV10's value. RPBE, without dispersion, has the same sign as r²SCAN+rVV10."}, {"quantity": "segregation energy to the fourth atomic layer", "definition": "As for the value before, at this site.", "eV": {"r²SCAN+rVV10": -0.17, "HSE06-D3(BJ)": -0.51, "rev-vdW-DF2": -0.01, "RPBE": -0.01}, "agreement": "The slab's 3 methods with dispersion agree on the sign, and span 0.50 eV, or 294% of r²SCAN+rVV10's value."}], "states": {"about": "All of these are r²SCAN+rVV10's, unless a key names another method. An atom's number is its place in the cell, and a bonded neighbour is any atom within about 1.3 times the sum of the covalent radii, which at a saddle can be a mere contact. Atoms' moments are Hirshfeld's. A slab's gap and edges are those of the whole thin slab at its k-points, surface states and underside included, so they aren't the material's own. Those points omit Γ, so they can overstate even the slab's gap, and serve only to compare states. The dipole is the whole cell's, and is positive where its positive end is on top.", "each": [{"state": "Ca in the top atomic layer", "formula": "CaIn₇₉N₈₀H₁₆", "forms_relaxed_by_dft": 1, "bonded_neighbours_Å": {"Ca2": "N22 2.27, N23 2.27, N6 2.38, N14 2.95"}, "bader_charges_e": {"Ca2": 1.53}, "moments_muB": {"cell": 1.0, "N6": 0.83}, "gap_eV": {"r²SCAN+rVV10": 1.12, "HSE06-D3(BJ)": 1.75}, "band_edges_from_the_vacuum_eV": {"r²SCAN+rVV10": {"highest_filled": -5.01, "lowest_empty": -3.88}, "HSE06-D3(BJ)": {"highest_filled": -5.32, "lowest_empty": -3.57}}, "dipole_e_Å": 0.92, "positions_Å": "Ca2 5.31 2.44 21.25; N6 5.31 4.78 20.84; N14 5.31 -0.49 20.93; N22 3.50 2.14 19.91; N23 7.11 2.14 19.91"}, {"state": "Ca in the second atomic layer", "formula": "CaIn₇₉N₈₀H₁₆", "forms_relaxed_by_dft": 1, "bonded_neighbours_Å": {"Ca18": "N13 2.23, N22 2.29, N14 2.30, N46 2.39"}, "bader_charges_e": {"Ca18": 1.48}, "moments_muB": {"cell": 1.0, "N14": 0.72}, "gap_eV": {"r²SCAN+rVV10": 0.44, "HSE06-D3(BJ)": 1.22}, "band_edges_from_the_vacuum_eV": {"r²SCAN+rVV10": {"highest_filled": -5.2, "lowest_empty": -4.77}, "HSE06-D3(BJ)": {"highest_filled": -5.49, "lowest_empty": -4.27}}, "dipole_e_Å": 0.54, "positions_Å": "N13 1.66 -0.74 21.11; N14 5.51 -0.84 21.13; Ca18 3.57 -0.04 20.21; N22 3.55 2.23 19.96; N46 3.55 -0.71 17.91"}, {"state": "Ca in the third atomic layer", "formula": "CaIn₇₉N₈₀H₁₆", "forms_relaxed_by_dft": 1, "bonded_neighbours_Å": {"Ca34": "N53 2.27, N54 2.27, N38 2.32, N22 2.40"}, "bader_charges_e": {"Ca34": 1.47}, "moments_muB": {"cell": 1.0, "N6": 0.71}, "gap_eV": {"r²SCAN+rVV10": 0.37, "HSE06-D3(BJ)": 1.12}, "band_edges_from_the_vacuum_eV": {"r²SCAN+rVV10": {"highest_filled": -5.24, "lowest_empty": -4.86}, "HSE06-D3(BJ)": {"highest_filled": -5.5, "lowest_empty": -4.38}}, "dipole_e_Å": 0.77, "positions_Å": "N22 3.50 2.09 20.21; Ca34 3.52 2.75 17.90; N38 3.55 5.07 17.91; N53 1.66 2.10 16.79; N54 5.40 2.10 16.79"}, {"state": "Ca in the fourth atomic layer", "formula": "CaIn₇₉N₈₀H₁₆", "forms_relaxed_by_dft": 1, "bonded_neighbours_Å": {"Ca50": "N46 2.28, N78 2.30, N54 2.31, N47 2.36"}, "bader_charges_e": {"Ca50": 1.48}, "moments_muB": {"cell": 1.0, "N15": 0.59, "N47": 0.29}, "gap_eV": {"r²SCAN+rVV10": 0.42, "HSE06-D3(BJ)": 1.19}, "band_edges_from_the_vacuum_eV": {"r²SCAN+rVV10": {"highest_filled": -5.26, "lowest_empty": -4.83}, "HSE06-D3(BJ)": {"highest_filled": -5.55, "lowest_empty": -4.36}}, "dipole_e_Å": 0.72, "positions_Å": "N46 3.44 -0.74 18.00; N47 7.28 -0.78 18.09; Ca50 5.35 -0.08 16.94; N54 5.31 2.23 16.87; N78 5.31 -0.74 14.74"}, {"state": "Ca in the sixth atomic layer", "formula": "CaIn₇₉N₈₀H₁₆", "forms_relaxed_by_dft": 2, "bonded_neighbours_Å": {"Ca82": "N110 2.29, N77 2.30, N78 2.30, N86 2.31"}, "bader_charges_e": {"Ca82": 1.47}, "moments_muB": {"cell": 1.0}, "gap_eV": {"r²SCAN+rVV10": 0.03, "HSE06-D3(BJ)": 0.12}, "band_edges_from_the_vacuum_eV": {"HSE06-D3(BJ)": {"highest_filled": -5.54, "lowest_empty": -5.41}}, "dipole_e_Å": 0.65, "positions_Å": "N77 1.64 -0.76 14.92; N78 5.44 -0.76 14.92; Ca82 3.54 -0.06 13.83; N86 3.54 2.25 13.79; N110 3.54 -0.76 11.65"}]}, "notes_on_the_results": {"doubts": ["In the deep reference the dopant's carrier is spread out, while with the dopant in some shallower sites it's trapped on one other atom. Those values include that trapping, which a hybrid tends to favour."]}, "run_times": ["r²SCAN+rVV10 relaxation in our DFT code, with the learned potential PET-MAD choosing the steps, 6 runs (176 atoms): 483 to 1,688 s each on 32 vCPUs (AMD EPYC, Intel Xeon).", "r²SCAN+rVV10 single point in our DFT code, with a search for lower electronic states, 6 runs (176 atoms): 167 to 656 s each on 32 vCPUs (AMD EPYC, Intel Xeon).", "rev-vdW-DF2 single point in our DFT code, with a search for lower electronic states, 5 runs (176 atoms): 127 to 349 s each on 32 vCPUs (AMD EPYC).", "RPBE single point in our DFT code, with a search for lower electronic states, 5 runs (176 atoms): 156 to 379 s each on 32 vCPUs (AMD EPYC, Intel Xeon).", "HSE06-D3(BJ) single point in our DFT code, with a search for lower electronic states, 5 runs (176 atoms): 44 to 168 s each on one H100."]}